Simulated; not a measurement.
{"material": "amorphous Ge₅₀Sb₁₀Sn₅Te₃₅", "nominal_atomic_percent": {"Ge": 50.0, "Sb": 10.0, "Sn": 5.0, "Te": 35.0}, "how_its_cells_were_made": "A learned potential (a NEP) cooled 6 melts of about 100 atoms (starting temperature 1200 K) at 0.7 K/ps, under 0.3 GPa, and another, PET-MAD, annealed them. VASP, in r²SCAN+rVV10 without spin, then relaxed each glass's atoms and volume at 0 K. The melts were cooled under a load, which was chosen to bring six trial glasses near their measured densities. So fast a quench leaves more disorder than a real glass has, and the composition may really crystallise or unmix.", "cell": "Number 4 of 6. One cell's values scatter about the glass's.", "atoms_in_the_cell": {"Ge": 50, "Sb": 10, "Sn": 5, "Te": 35}, "structure": {"method": "A learned potential's quench, last relaxed in r²SCAN+rVV10 by our DFT code.", "cubic_cell_side_angstrom": 14.372, "positions_angstrom": {"Ge": [[0.65, 12.25, 14.14], [7.54, 6.43, 2.87], [8.87, 8.77, 9.27], [9.46, 0.8, 9.79], [6.39, 13.58, 6.55], [7.82, 5.66, 6.87], [6.51, 6.7, 5.08], [14.15, 1.2, 6.21], [7.0, 9.1, 5.5], [10.83, 8.35, 0.37], [12.25, 4.6, 6.21], [10.64, 4.22, 0.44], [7.48, 12.26, 3.14], [10.5, 4.1, 4.45], [6.81, 8.27, 1.36], [9.61, 6.64, 8.26], [7.93, 11.94, 7.54], [14.35, 14.27, 2.6], [11.0, 7.91, 4.89], [12.85, 9.69, 11.64], [4.8, 11.53, 0.07], [10.23, 11.63, 6.52], [1.89, 2.49, 12.66], [8.45, 4.41, 13.65], [12.58, 9.7, 1.44], [1.71, 1.55, 2.92], [1.3, 2.75, 4.98], [11.24, 6.27, 1.47], [13.1, 8.38, 3.54], [9.43, 10.83, 2.87], [11.17, 13.3, 0.8], [3.51, 5.62, 11.55], [8.8, 9.58, 0.89], [5.81, 8.06, 13.5], [12.47, 2.48, 7.55], [13.74, 5.47, 9.91], [8.28, 10.83, 13.15], [5.68, 10.38, 12.39], [5.79, 0.71, 8.41], [4.26, 5.84, 5.62], [5.72, 10.95, 4.31], [13.18, 8.92, 7.6], [9.93, 6.28, 3.47], [9.39, 9.75, 5.08], [3.58, 3.34, 5.78], [11.71, 6.9, 7.03], [11.07, 8.02, 12.35], [11.77, 5.82, 11.46], [8.78, 8.65, 11.73], [11.72, 11.7, 2.59]], "Sb": [[7.11, 6.5, 11.8], [4.05, 12.69, 5.56], [3.89, 14.32, 3.06], [6.62, 9.66, 8.11], [9.37, 0.82, 1.59], [12.87, 13.67, 9.46], [5.61, 13.61, 10.69], [11.47, 2.62, 2.37], [0.3, 5.21, 5.23], [3.02, 7.56, 7.29]], "Sn": [[11.15, 0.95, 12.04], [4.18, 4.43, 1.3], [4.91, 7.32, 9.74], [13.23, 11.61, 5.04], [2.38, 14.34, 11.03]], "Te": [[0.05, 9.36, 13.95], [8.46, 3.33, 5.9], [1.35, 3.21, 0.95], [4.42, 3.22, 12.24], [10.61, 0.57, 7.41], [8.0, 14.34, 4.61], [4.61, 9.73, 2.23], [3.83, 11.83, 9.39], [12.47, 0.09, 4.42], [1.63, 5.2, 7.85], [3.14, 13.65, 13.87], [3.51, 1.81, 7.95], [0.05, 8.12, 9.93], [7.43, 2.43, 9.53], [8.32, 12.69, 10.07], [7.34, 4.08, 1.73], [5.11, 2.39, 3.83], [3.2, 6.41, 3.23], [6.72, 13.17, 0.81], [3.26, 9.79, 11.26], [5.77, 4.88, 8.29], [8.5, 1.67, 13.33], [0.34, 12.35, 11.28], [9.87, 4.72, 10.02], [0.95, 5.08, 12.13], [0.71, 8.79, 5.31], [3.42, 7.04, 13.83], [13.64, 2.09, 9.85], [10.69, 12.11, 12.88], [12.3, 3.66, 12.92], [13.43, 0.26, 0.16], [13.7, 6.1, 2.32], [0.54, 13.35, 7.44], [10.92, 10.4, 8.86], [1.1, 11.96, 2.93]]}}, "density": {"method": "The volume that VASP's r²SCAN+rVV10 gave after the learned potential's quench.", "known_error": "It was about 4% under the measured density in 32 chalcogenide glasses and films.", "g_per_cm3": 5.54}, "thermal_conductivity": {"method": "Calculated by the harmonic theory of Allen and Feldman, in r²SCAN+rVV10 without spin, by our plane-wave PAW DFT code. That relaxed the cell's atoms again at its volume, to 0.003 eV/Å, and found its force constants by perturbation theory, at 300 eV and Γ. They were interpolated to 4×4×4 wavevectors. The long-ranged forces of the Born charges are left out in this cell, where the filled and empty levels at that k-point, which may be a defect's, lie within 0.5 eV, and the levels there are smeared by 0.05 eV. A mode's diffusivity sums its couplings to the others by the heat flux, and we gave that sum's delta function a Gaussian's standard deviation of 0.36 meV, which is four spacings of the lower half of the modes. The modes have Bose–Einstein statistics, and the structure is frozen at every temperature. Anharmonicity, the long free paths of sound waves, any electrons' heat and a film's interfaces are left out.", "known_error": "It usually reads low, and it failed its check on changes. For about 35 chalcogenide glasses and films at room temperature, it gave a median of about 0.75 of the measured value, and 0.6 to 1.15 for eight in ten. Most bulk selenides read about 0.7, as did Ge₂Sb₂Te₅, the best-measured film, while one laboratory's films and two Te-rich glasses mostly read high. It followed the changes among bulk Ge–Ga–Se glasses, but among like tellurides it did worse than assuming none. Other temperatures are unchecked, and many such glasses soften or crystallise below 600 K.", "at_300_k_w_per_m_k": 0.168, "along_x_y_and_z_at_300_k_w_per_m_k": [0.15, 0.165, 0.188], "by_temperature_w_per_m_k": {"100 K": 0.155, "150 K": 0.162, "200 K": 0.165, "250 K": 0.167, "300 K": 0.168, "400 K": 0.169, "500 K": 0.169, "600 K": 0.169}}, "run_times": ["r²SCAN+rVV10 relaxation, perturbation theory and Allen–Feldman sums in our DFT code (100 atoms): 928 s on 16 vCPUs (AMD EPYC)."]}